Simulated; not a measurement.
{"formula": "Ba3V2O8", "space_group": "R-3m", "property": "the electronic and static permittivities, Born charges and optical vibrations at Γ", "method": {"name": "the dielectric response, starting from the crystal as relaxed in r²SCAN+rVV10", "program": "our DFT code", "run_in": "r²SCAN+rVV10", "as_run": ["Our DFT code calculated the response to a field by perturbation theory in r²SCAN, and the vibrations at Γ from displacements in r²SCAN+rVV10, for the relaxed crystal."], "by_quantity": ["birefringence: r²SCAN, of the electrons alone, at long wavelengths; in size", "electronic permittivity: r²SCAN", "refractive index: r²SCAN, of the electrons alone, at long wavelengths"], "in_general": "Perturbation theory gives the electronic permittivity and, except in most magnets, the Born charges. Where it can't take the ground state's functional, another stands in. Harmonic vibrations give the ions' part. Against measurements, r²SCAN's electronic permittivity was typically 5% off (HSE06's 2%), at worst 31% high or 66% low, and the top frequency 3%. Across 120 crystals, r²SCAN's static permittivity was typically 4% off below 20, and 21% above. Our DFT code gives the electrons' response and force constants. A repeat uses VASP. Our own scripts take slopes where runs give only forces or Berry phases, impose symmetry and sum rules, find the modes, and apply Gonze and Lee's formulas."}, "notes": ["Our DFT code calculated the response to a field by perturbation theory in r²SCAN, and the vibrations at Γ from displacements in r²SCAN+rVV10, for the relaxed crystal."], "structure": {"cell": {"a": 5.75, "c": 21.286}, "sites": [["Ba", "3a", 0, 0, 0], ["Ba", "6c", 0, 0, 0.205], ["V", "6c", 0, 0, 0.4072], ["O", "6c", 0, 0, 0.3274], ["O", "18h", 0.1618, 0.8382, 0.5655]], "relaxed_in": "r²SCAN+rVV10", "starting_structure": "a measured one from the Crystallography Open Database"}, "values": {"electronic_permittivity": "3.72 (in r²SCAN)", "static_permittivity": 17.7, "refractive_index": "1.929 (in r²SCAN)", "birefringence": "0.012 (in r²SCAN)", "lowest_optical_vibration_at_Γ_in_cm⁻¹": 44, "highest_vibration_at_Γ_without_the_longitudinal_shift_in_cm⁻¹": 875, "highest_vibration_at_Γ_with_the_longitudinal_shift_in_cm⁻¹": 938}, "notes_on_the_results": {"notes": ["Electronic permittivity ε∞, with the ions held: 3.70 in the plane of a and b and 3.75 along c, with a mean of 3.72. Well below the gap and above the vibrations, the mean gives a refractive index of 1.929, and the birefringence is 0.012, with the higher index for a field along c.", "Born charges in e, as means over directions: Ba1 +2.75, Ba2 +3.04 (principal values +2.82, +2.82 and +3.48), V +3.40, O1 −1.83 (principal values −3.50, −0.99 and −0.99), O2 −1.99 (principal values −3.32, −1.34 and −1.32).", "Static permittivity, with the ions free and the cell held: 21.7 in the plane of a and b and 9.88 along c, with a mean of 17.7. Of the 14.0 that the ions add to the mean, 5.79 comes from the vibration at 44 cm⁻¹ (kinetic energy 65% Ba and 33% O), 4.38 from that at 110 cm⁻¹ (53% Ba, 36% O and 11% V) and 1.62 from that at 171 cm⁻¹ (36% Ba, 33% O and 31% V). The polar vibrations' mean frequency, weighted by what each adds and taken over inverse squares, is 64 cm⁻¹.", "Optical vibrations at Γ, without the longitudinal shift, run from 44 to 875 cm⁻¹, and number 36. The lowest one's kinetic energy is 65% Ba and 33% O, and the highest one's 95% O. With the field that a long polar wave brings, the highest frequency in any direction is 938 cm⁻¹, and that vibration's kinetic energy is 72% O and 27% V."]}, "run_times": {"this_calculation": ["Our DFT code, r²SCAN+rVV10 finite-difference Γ-point phonons with their ground state (13 atoms, 4×4×4 k-mesh): 26 s on 16 vCPUs (AMD EPYC).", "Our DFT code, r²SCAN DFPT permittivity and Born charges with their ground state (13 atoms, 4×4×4 k-mesh, further k-points of its own for the field's response): 12 s on 4 vCPUs (Intel Xeon 6975P-C).", "Together these used 7.7 vCPU-minutes."]}}